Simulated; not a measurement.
{"formula": "MgCoGe", "space_group": "P4/nmm", "property": "vacancy", "of": {"defect": "Mg vacancy", "charge": 0}, "method": {"name": "r²SCAN supercell, relaxed in a fixed cell", "program": "dft", "known_error": "In 25 pure metals the vacancy's energy was 0.3 eV from the measured one on average and up to 1.1 eV off; no alloy or metallic compound was checked, and of magnetic compounds only two oxides, whose O vacancies were 0.3 and 0.9 eV too high."}, "notes": ["It is in an antiferromagnetic supercell of 48 atoms that repeats every 9.8 Å.", "In the compound the chemical potential of Mg is at most its element's, and wherever it is lower, the vacancy costs less by as much."], "caution": "Some of these results are doubtful; see the notes after them.", "values": {"formation_energy_with_its_atom_put_in_its_element_eV": 1.5, "the_same_with_no_atom_moved_eV": 1.61, "element_as": "hcp Mg (space group P6_3/mmc)", "change_of_net_moment_muB": 0.0}, "structure": {"origin_choice": 2, "cell": {"a": 3.858, "c": 6.112}, "sites": [["Mg", "2c", 0.25, 0.25, 0.3182], ["Co", "2a", 0.75, 0.25, 0], ["Ge", "2c", 0.25, 0.25, 0.7757]], "relaxed_in": "r²SCAN", "starting_structure": "a calculated one from the Materials Project"}, "ground_state": {"method": "r²SCAN", "program": "dft", "energy_above_hull_meV_per_atom": 0, "magnetic_order": "antiferromagnetic", "kind_of_order_is_decided_in_this_method": false}, "notes_on_the_results": {"notes": ["Those differ slightly, which adds to the error of any difference between the runs, and can by itself fail a check.", "Relaxing moves the nearest atoms: 4 Co by 0.01 Å outwards; 5 Ge by between 0.05 Å inwards and 0.13 Å outwards.", "A learned potential (PET-OMat) gave DFT its first guess. It also pushed the atoms around this vacancy to look for other minima, and the lowest that it reached in that way led DFT to a higher form. Also relaxed: the same site from a pushed guess, 0.57 eV higher (its largest move is Co's 2.31 Å and its shortest new contact is Co–Co at 2.59 Å). That comparison is only on the relaxation's coarser k-points.", "The remaining notes are on the crystal's structure and ground state.", "An estimate puts this formula's other structure higher. It rests on a stored DFT result in the DFT code's r²SCAN+rVV10, shifted by a fit to the scale of the DFT code's r²SCAN. Only the shift depends on a structure that a learned potential relaxed.", "The magnetic order is undecided, since the lowest states are too close to rank with confidence. DFT often gives a metal weak moments that the real one lacks, so this one's may not be real."]}, "run_times": {"this_property": ["The learned potential PET-OMat, relaxations of a supercell with a vacancy (47 atoms, 1 defect position): 28 s on 16 vCPUs (AMD EPYC).", "r²SCAN relaxation in a fixed cell, 3 runs (3×3×3 k-mesh, spin-polarised): from 3.1 min (48 atoms, 4 steps) to 8.2 min (47 atoms, 5 steps) on 16 vCPUs (Intel Xeon), summing to 15 min.", "r²SCAN relaxation in a fixed cell, with its SCF unconverged (47 atoms, 3×3×3 k-mesh, spin-polarised, 3 steps): 48 min on 16 vCPUs (Intel Xeon).", "r²SCAN relaxation in a fixed cell (47 atoms, 3×3×3 k-mesh, spin-polarised, 9 steps): 54 min on 32 vCPUs (AMD EPYC).", "r²SCAN single point, 3 runs: from 22 s (6 atoms, 216 k-points, spin-polarised) to 63 s (6 atoms, 1,536 k-points, spin-polarised) on 4 vCPUs, summing to 2.0 min.", "r²SCAN single point (47 atoms, 192 k-points): 1.8 min on 16 vCPUs (AMD EPYC).", "Together these used 46 vCPU-hours.", "Its runs, timed or not, include those on the perfect crystal, but not any shared ones behind its element's energy."]}}